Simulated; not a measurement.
{"formula": "Cu6ZnGa", "space_group": "P-6m2", "property": "phonon-limited electrical resistivity", "method": {"name": "Harmonic phonons and their coupling to the electrons by linear response in r²SCAN, without spin–orbit coupling, and then the Boltzmann equation, whose result our own script scales to the converged plasma energy", "program": "dft", "known_error": "In our tests it gave 0.35 to 1.6 times the measured resistivities of 37 compounds, and typically 0.85 times."}, "notes": ["The mesh of phonons stands for a supercell 13 Å wide. The electrons' smearing of 0.4 eV, with which the phonons were calculated, can hide a weak charge-density wave. For the sums over the Fermi surface, the phonons and their coupling were interpolated onto a much denser mesh.", "The resistivity that is given without an axis is the inverse of the conductivity's mean over directions, the mean free path is a mean too, and the plasma energy a root mean square.", "In our tests on 20 superconductors, λ in r²SCAN was typically 1.5 times the value inferred from experiment."], "structure": {"cell": {"a": 5.139, "c": 4.198}, "sites": [["Cu", "3j", 0.5014, 0.4986, 0], ["Cu", "3k", 0.832, 0.168, 0.5], ["Zn", "1a", 0, 0, 0], ["Ga", "1d", "1/3", "2/3", 0.5]], "relaxed_in": "r²SCAN", "starting_structure": "a calculated one from the Open Quantum Materials Database"}, "values": {"resistivity_300K_microohm_cm": 4.5, "resistivity_by_axis_300K_microohm_cm": {"a": 5.2, "c": 3.5}, "resistivity_rise_300K_percent_per_K": 0.36, "resistivity_77K_microohm_cm": 0.71, "resistivity_of_8nm_wire_along_best_of_three_axes_300K_microohm_cm": 11, "current_weighted_mean_free_path_300K_nm": 21, "drude_lifetime_300K_fs": 18, "electronic_thermal_conductivity_by_wiedemann_franz_300K_W_per_m_K": 160, "plasma_energy_eV": 7.8, "plasma_energy_by_axis_eV": {"a": 7.2, "c": 8.9}, "root_mean_square_fermi_speed_1e6_m_per_s": 1.01, "states_of_both_spins_at_fermi_level_per_eV_per_atom": 0.27, "electron_phonon_coupling_lambda": 0.24, "transport_electron_phonon_coupling": 0.24, "phonon_energy_below_which_half_of_the_transport_coupling_lies_meV": 16, "phonon_energy_below_which_half_of_the_resistivity_at_77K_lies_meV": 15}, "ground_state": {"method": "r²SCAN", "program": "dft", "energy_above_hull_meV_per_atom": 0, "magnetic_order": "none"}, "notes_on_the_results": {"notes": ["In μΩ cm, the resistivity is 1207 times the transport coupling, λ_tr, over the square of the plasma energy in eV, times 0.96 for how fully 300 K excites the phonons, and times 0.97 for the rest: the current favours the states that scatter least, and the bands change within kT of the Fermi level. The rise with temperature and the value at 77 K are by Ziman's formula, which at 77 K lay 10 to 80% above the full Boltzmann equation in our tests.", "The wire is a square one along c, the best of three directions at right angles, whose walls scatter every electron diffusely. Wires in other directions may differ: in our two tests on cubic metals, they gave up to 7% more in NiAl, and about twice as much in ReO₃.", "The mean free path isn't scaled to the converged plasma energy, and its convergence with the mesh for the Fermi surface wasn't checked. With an eighth of the points on the mesh for the Fermi surface, the resistivity comes out 2% lower, and the wire's differs by under 1%. The full mesh's density of states is within 3% of the converged one. The phonons' own mesh wasn't refined. The phonons were calculated directly at none of the wavevectors that would double the primitive cell, so an instability there could be missed."]}, "run_times": {"this_property": ["r²SCAN single point, 2 runs (8 atoms): 10 s (150 k-points) and 24 s (1,200 k-points) on 4 vCPUs (Intel Xeon).", "r²SCAN relaxation (8 atoms, 576 k-points, 3 steps): 11 s on 4 vCPUs (Intel Xeon).", "r²SCAN DFPT electron–phonon coupling with its ground state, Boltzmann resistivity and Eliashberg equations (8 atoms, 9×9×9 k-mesh, 3×3×3 q-mesh, 20×20×20 fine k- and q-mesh): 10 min on 60 vCPUs (Intel Xeon).", "Together these used 10 vCPU-hours."]}}